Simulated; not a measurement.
{"material": "amorphous Sr₀.₇Sc₀.₃O₁.₁₅ on GaN", "family": "amorphous insulators on GaN and silicon carbide", "design": {"channel": "GaN", "host": "Sr", "guest": "Sc", "share": 0.3, "nitrogen": 0}, "what": "one cell of amorphous Sr₀.₇Sc₀.₃O₁.₁₅", "formula": "Sc14Sr33O54", "method": "Quenched from the melt with the learned potential PET-MAD, which also gave the vibrations, and relaxed with its cell in r²SCAN (our DFT code). The gap with vibrations is from one snapshot, so its difference from the gap at rest is noisy. A gap is at Γ. It passes over one filled level for every 20 anions, and up to as many empty ones that are spread over fewer than ten atoms. Our DFT code is version 0.2.0, and VASP is version 6.6.1, in our patched build r10. PET-MAD gives forces in two ways, as the gradient of its energy and by a quicker direct prediction, which needn't agree with it. This cell was quenched with the gradient, and the glasses in the method's own check against measurements with the direct forces. The optical permittivity is from r²SCAN in VASP.", "check_against_measurements": {"summary": "Barriers for holes were compared with 18 photoemission values from three groups, mostly of simple oxides on GaN. A change of insulator within one group's values was 0.63 eV off, against 1.03 eV for predicting no change, but among the metal oxides alone it was hardly better than predicting no change. Barriers for electrons failed the same check (1.6 eV off, no better than no change), and oxynitrides, the interface's own dipole and the other properties are unchecked.", "properties": {"barrier for holes": {"bar": "missed, with an error in a change of 0.63 eV, where 0.5 was allowed and predicting no change gives 1.03", "least_change_taken_as_resolved": "0.65 eV"}}, "failed": {"barrier for electrons": "an error in a change of 1.63 eV, against a bar of 0.50 and 1.60 for predicting no change"}}, "known_limit": "Against 12 measured cases on GaN and SiC, ten of this method's conduction edges were within about 0.8 eV, as often high as low. MgO's was about 3 eV too low, and that of an oxide of Al and Ti 1.5 eV too high. So a change in the barrier for electrons between insulators was no better than predicting none.", "caveats": ["By our own rule, a cell is partly crystallised if its cations' strongest Bragg peak is over half a perfect crystal's. Glassy ones have 0.15 to 0.4 of it, and some lie between.", "The hybrid's gaps of these glasses can miss those of real films by about 2 eV either way. Silica's is 9.9 eV against a measured 8.9 (Afanas'ev and Stesmans, 2000), and MgO's barriers on GaN are 2.3 eV for holes and 0.1 for electrons, against a measured 1.2 and 2.8 (Supardan and colleagues, 2019)."], "quench_ps": 13.8, "partly_crystallised": false, "density_g_cm3": 4.024, "optical_permittivity_zz": 3.366, "gap_ev": {"r2scan": 3.044, "hse06": 3.976, "dielectric_dependent_pbe0": 5.095, "dielectric_dependent_pbe0_with_vibrations": 4.941}, "cations": {"Sc": {"anions_around": 4.786, "median_bond_angstrom": 2.034}, "Sr": {"anions_around": 5.242, "median_bond_angstrom": 2.512}}, "largest_force_left_ev_angstrom": 0.017, "structure_from_learned_potential": {"lattice_angstrom": [[12.183, 0.0, 0.0], [0.0, 12.183, 0.0], [0.0, 0.0, 12.183]], "sites_fractional": [["O", 0.9619, 0.8793, 0.5172], ["O", 0.6473, 0.7575, 0.8293], ["Sr", 0.9154, 0.997, 0.6912], ["O", 0.5179, 0.4006, 0.8488], ["Sr", 0.3537, 0.978, 0.3084], ["Sr", 0.8225, 0.2188, 0.4365], ["O", 0.2448, 0.5338, 0.2914], ["Sr", 0.2013, 0.4505, 0.8988], ["O", 0.2327, 0.8835, 0.6649], ["O", 0.0312, 0.3744, 0.9545], ["Sc", 0.8066, 0.8947, 0.4705], ["O", 0.7184, 0.5093, 0.7844], ["Sr", 0.261, 0.6771, 0.6439], ["Sr", 0.3812, 0.7972, 0.8718], ["O", 0.6272, 0.0953, 0.7477], ["Sc", 0.5729, 0.5629, 0.8541], ["Sc", 0.3778, 0.925, 0.6132], ["Sr", 0.9811, 0.7053, 0.6199], ["O", 0.8257, 0.4694, 0.1057], ["Sr", 0.7044, 0.9454, 0.2251], ["Sr", 0.9813, 0.0601, 0.2009], ["Sr", 0.328, 0.4085, 0.1719], ["Sr", 0.1115, 0.2282, 0.3673], ["Sc", 0.1671, 0.5204, 0.4331], ["O", 0.3604, 0.9923, 0.9177], ["O", 0.3161, 0.2948, 0.9861], ["O", 0.7666, 0.2464, 0.932], ["O", 0.972, 0.1429, 0.5178], ["O", 0.7195, 0.8952, 0.6159], ["O", 0.4983, 0.9107, 0.7262], ["Sr", 0.6392, 0.5126, 0.1541], ["O", 0.2105, 0.21, 0.5381], ["O", 0.8039, 0.9965, 0.8535], ["Sc", 0.228, 0.1795, 0.0709], ["O", 0.404, 0.0389, 0.4927], ["O", 0.0611, 0.3993, 0.4617], ["O", 0.7999, 0.3413, 0.6051], ["O", 0.3228, 0.0655, 0.1321], ["O", 0.0072, 0.5845, 0.2749], ["O", 0.8279, 0.6006, 0.5407], ["Sr", 0.0404, 0.2814, 0.6298], ["Sr", 0.88, 0.5004, 0.9235], ["Sc", 0.7419, 0.492, 0.6217], ["Sc", 0.4652, 0.0018, 0.0586], ["O", 0.4941, 0.274, 0.5543], ["O", 0.7443, 0.0355, 0.4132], ["O", 0.3597, 0.0945, 0.7093], ["Sr", 0.185, 0.0007, 0.8229], ["O", 0.3085, 0.5169, 0.5265], ["Sr", 0.8763, 0.6888, 0.1724], ["Sr", 0.758, 0.2799, 0.1411], ["O", 0.0974, 0.0832, 0.0289], ["O", 0.5254, 0.9958, 0.2077], ["Sr", 0.358, 0.6714, 0.3896], ["Sr", 0.1935, 0.9127, 0.101], ["O", 0.0447, 0.1259, 0.7588], ["O", 0.7416, 0.801, 0.0826], ["O", 0.2682, 0.7885, 0.2464], ["Sr", 0.6722, 0.6349, 0.401], ["Sc", 0.6145, 0.788, 0.99], ["O", 0.5996, 0.9544, 0.936], ["O", 0.1205, 0.6028, 0.7689], ["Sr", 0.8988, 0.8751, 0.9808], ["Sc", 0.3608, 0.1781, 0.5712], ["O", 0.1974, 0.8044, 0.9397], ["O", 0.7078, 0.4368, 0.3392], ["Sr", 0.1436, 0.651, 0.1483], ["O", 0.9813, 0.6636, 0.9941], ["Sc", 0.7073, 0.0918, 0.952], ["Sr", 0.4361, 0.4463, 0.6555], ["O", 0.7986, 0.0727, 0.0907], ["Sr", 0.6761, 0.2899, 0.7659], ["O", 0.775, 0.7933, 0.349], ["O", 0.1329, 0.6718, 0.4916], ["Sr", 0.8978, 0.4766, 0.3923], ["Sr", 0.5303, 0.4076, 0.4033], ["O", 0.5108, 0.5915, 0.2904], ["O", 0.0013, 0.8566, 0.1656], ["Sr", 0.1212, 0.0184, 0.5298], ["O", 0.5287, 0.3563, 0.1244], ["Sr", 0.9645, 0.1919, 0.9222], ["O", 0.1797, 0.2783, 0.1878], ["O", 0.4615, 0.8298, 0.0488], ["O", 0.564, 0.6226, 0.0041], ["O", 0.1398, 0.0128, 0.3343], ["O", 0.9896, 0.8309, 0.7924], ["Sr", 0.574, 0.7283, 0.6428], ["Sc", 0.479, 0.304, 0.9793], ["Sr", 0.6001, 0.064, 0.5508], ["Sc", 0.4739, 0.0586, 0.8211], ["O", 0.9211, 0.2549, 0.2616], ["Sc", 0.669, 0.9212, 0.7799], ["Sr", 0.0754, 0.8114, 0.3522], ["O", 0.4478, 0.6221, 0.762], ["O", 0.5916, 0.5309, 0.5589], ["O", 0.5334, 0.1518, 0.9617], ["Sr", 0.4059, 0.6688, 0.1331], ["Sc", 0.0775, 0.7202, 0.8735], ["O", 0.4192, 0.7865, 0.5375], ["Sr", 0.0173, 0.4019, 0.1555], ["O", 0.2705, 0.5467, 0.0463]]}, "structure_after_r2scan": {"lattice_angstrom": [[12.249, 0.112, -0.001], [0.112, 11.977, 0.015], [-0.001, 0.015, 12.335]], "sites_fractional": [["O", 0.96, 0.8789, 0.5181], ["O", 0.6436, 0.752, 0.832], ["Sr", 0.9114, 0.9936, 0.6926], ["O", 0.5204, 0.4013, 0.8504], ["Sr", 0.3526, 0.98, 0.3064], ["Sr", 0.8197, 0.2209, 0.4332], ["O", 0.2492, 0.53, 0.2981], ["Sr", 0.2012, 0.4504, 0.9026], ["O", 0.2356, 0.886, 0.6649], ["O", 0.0302, 0.3733, 0.9539], ["Sc", 0.805, 0.8937, 0.4721], ["O", 0.7188, 0.5082, 0.7828], ["Sr", 0.2639, 0.6774, 0.6451], ["Sr", 0.3832, 0.7996, 0.8701], ["O", 0.6275, 0.0952, 0.75], ["Sc", 0.5754, 0.5665, 0.8548], ["Sc", 0.3793, 0.9278, 0.6133], ["Sr", 0.9846, 0.7035, 0.6197], ["O", 0.8228, 0.4696, 0.1016], ["Sr", 0.7041, 0.9467, 0.226], ["Sr", 0.9841, 0.059, 0.1975], ["Sr", 0.3256, 0.4026, 0.1745], ["Sr", 0.1075, 0.2267, 0.3669], ["Sc", 0.1749, 0.5159, 0.4395], ["O", 0.3589, 0.9994, 0.9162], ["O", 0.3168, 0.2953, 0.9883], ["O", 0.7666, 0.2446, 0.9337], ["O", 0.9712, 0.1457, 0.5125], ["O", 0.7191, 0.8928, 0.6167], ["O", 0.4979, 0.9109, 0.7273], ["Sr", 0.6394, 0.5149, 0.1567], ["O", 0.2069, 0.2067, 0.536], ["O", 0.8016, 0.9912, 0.8541], ["Sc", 0.2251, 0.1794, 0.0672], ["O", 0.4037, 0.039, 0.4902], ["O", 0.0624, 0.4015, 0.4652], ["O", 0.8027, 0.3392, 0.6069], ["O", 0.3192, 0.0641, 0.1315], ["O", 0.005, 0.5788, 0.2688], ["O", 0.8293, 0.6034, 0.5432], ["Sr", 0.0349, 0.2819, 0.6275], ["Sr", 0.8781, 0.5035, 0.9231], ["Sc", 0.7451, 0.4926, 0.6225], ["Sc", 0.463, 0.0054, 0.0576], ["O", 0.4938, 0.2732, 0.5485], ["O", 0.7408, 0.0371, 0.4162], ["O", 0.3646, 0.1002, 0.7048], ["Sr", 0.1843, 0.0007, 0.8217], ["O", 0.3147, 0.5146, 0.5297], ["Sr", 0.8757, 0.6883, 0.1714], ["Sr", 0.757, 0.2771, 0.1383], ["O", 0.0971, 0.0815, 0.0256], ["O", 0.5249, 0.9987, 0.2045], ["Sr", 0.3577, 0.6734, 0.3908], ["Sr", 0.1964, 0.9093, 0.0963], ["O", 0.0398, 0.124, 0.7562], ["O", 0.7402, 0.8017, 0.082], ["O", 0.269, 0.7881, 0.2456], ["Sr", 0.6718, 0.6381, 0.4038], ["Sc", 0.6127, 0.7882, 0.9911], ["O", 0.5965, 0.9536, 0.9331], ["O", 0.1234, 0.6008, 0.7679], ["Sr", 0.8998, 0.8739, 0.9828], ["Sc", 0.3586, 0.1804, 0.5657], ["O", 0.1978, 0.8069, 0.932], ["O", 0.7115, 0.4405, 0.3412], ["Sr", 0.1429, 0.6497, 0.1545], ["O", 0.983, 0.6644, 0.9925], ["Sc", 0.7064, 0.0887, 0.9526], ["Sr", 0.4432, 0.4448, 0.6583], ["O", 0.7994, 0.0689, 0.0892], ["Sr", 0.6788, 0.2909, 0.7701], ["O", 0.7779, 0.793, 0.3486], ["O", 0.1371, 0.6713, 0.4906], ["Sr", 0.9013, 0.4818, 0.3952], ["Sr", 0.5327, 0.4117, 0.4045], ["O", 0.5132, 0.597, 0.2933], ["O", 0.0053, 0.8527, 0.1654], ["Sr", 0.1183, 0.017, 0.5315], ["O", 0.528, 0.3596, 0.1249], ["Sr", 0.963, 0.1904, 0.9203], ["O", 0.1751, 0.2753, 0.1858], ["O", 0.4579, 0.8313, 0.0475], ["O", 0.5635, 0.6214, 0.0052], ["O", 0.1368, 0.0116, 0.3363], ["O", 0.9895, 0.8291, 0.7906], ["Sr", 0.5738, 0.7275, 0.6443], ["Sc", 0.4792, 0.3081, 0.981], ["Sr", 0.5986, 0.0694, 0.5542], ["Sc", 0.4735, 0.0617, 0.8208], ["O", 0.919, 0.2526, 0.2594], ["Sc", 0.6678, 0.9191, 0.7803], ["Sr", 0.0748, 0.8133, 0.3523], ["O", 0.4484, 0.6235, 0.7625], ["O", 0.5953, 0.5303, 0.5603], ["O", 0.5346, 0.1532, 0.9632], ["Sr", 0.4066, 0.6676, 0.1329], ["Sc", 0.0789, 0.7187, 0.8721], ["O", 0.4202, 0.7859, 0.5388], ["Sr", 0.0115, 0.4006, 0.153], ["O", 0.2688, 0.5457, 0.0513]]}, "run_times": ["r²SCAN and HSE06 on the channel's crystal in our DFT code (4 atoms): 11 s on 16 vCPUs (Intel Xeon).", "melt and quench of the insulator on the channel with PET-MAD, 10 runs (291 atoms): 1,248 to 2,898 s each on 16 vCPUs (AMD EPYC, Intel Xeon).", "r²SCAN relaxation of the stack in our DFT code, 10 runs (381 atoms): 662 to 1,728 s each on 16 vCPUs (Intel Xeon).", "melt, quench and vibrations of the glass with PET-MAD, on its energy's gradient, 6 runs (101 atoms): 3,146 to 3,506 s each on 4 vCPUs (AMD EPYC).", "r²SCAN relaxation of the glass in our DFT code, 6 runs (101 atoms): 205 to 567 s each on 16 vCPUs (AMD EPYC, Intel Xeon).", "levels of the glass in our DFT code, once with HSE06 and twice with dielectric-dependent PBE0, 6 runs (101 atoms): 300 to 724 s each on 16 vCPUs (AMD EPYC, Intel Xeon)."]}